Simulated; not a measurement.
{"formula": "NaHg6In", "space_group": "Cmmm", "property": "optical response and colour of a metal", "method": {"name": "r²SCAN", "program": "dft", "known_error": "In our tests on 21 metals, its reflectance near 633 nm missed the measured one by 4 percentage points in the median, but by 19 to 28 in copper, TiN and AuAl₂, and in an earlier test by 38 in VN."}, "notes": ["The spectrum is that of independent particles, without local fields or spin–orbit coupling. The free electrons' damping isn't calculated, but taken as 0.1 eV. The transitions between bands are smeared by 0.1 eV, and their lifetimes, which would smooth peaks and dips, are left out.", "A reflectance is a flat surface's at normal incidence, and the colour is that of its mirror reflection in daylight. They and ε are means over polarisations. The film is free-standing and has that mean ε, and the sunlight is AM1.5G. The sphere is far smaller than the wavelength, and a value for a range is a mean over photon energy. The dip is the lowest clear local minimum from 390 to 750 nm, and its place is only rough.", "The lowest plasmon is taken as the first energy at which ε₁ rises through zero with an ε₂ under 2, or under 5 if that zero is sharp. The strongest peak of energy loss can lie far higher."], "values": {"unscreened_plasma_energy_of_free_electrons_eV": 5.4, "least_unscreened_plasma_energy_over_polarisations_eV": 5.33, "polarisation_of_plasmon_and_onset": "none, as they are those of the mean ε", "lowest_plasmon_eV": 7.72, "interband_onset_eV": null, "reflectance_percent": {"450 nm": 70, "550 nm": 62, "633 nm": 59, "650 nm": 59}, "permittivity_at_633_nm": {"ε1": -5.0, "ε2": 21}, "dip_in_reflectance": {"wavelength_nm": 580, "reflectance_percent": 58}, "interband_ε2": {"0.5 eV": 114, "0.75 eV": 40, "1 eV": 25, "1.25 eV": 23, "1.5 eV": 20, "2 eV": 20, "3 eV": 11, "5 eV": 2.1}, "plasmonic_quality_−ε1/ε2_at_633_nm": 0.24, "colour_CIELAB": {"L*": 83, "a*": 0, "b*": -7, "C*": 7}, "sunlight_absorbed_by_an_opaque_piece_percent": 31, "daylight_through_a_10_nm_film_percent": 19, "width_of_hyperbolic_range_eV": 0.0, "absorption_of_a_small_sphere_in_water_um2_per_um3": {"400 to 700 nm": 13, "700 to 1350 nm": 5.2}, "mean_interband_ε2_from_800_to_2500_nm": 37}, "structure": {"cell": {"a": 8.987, "b": 9.67, "c": 4.649}, "sites": [["Na", "2a", 0, 0, 0], ["Hg", "4e", 0.25, 0.25, 0], ["Hg", "4h", 0.2515, 0, 0.5], ["Hg", "4j", 0, 0.2379, 0.5], ["In", "2b", 0.5, 0, 0]], "relaxed_in": "r²SCAN", "starting_structure": "a calculated one from the Alexandria database"}, "ground_state": {"method": "r²SCAN", "program": "dft", "energy_above_hull_meV_per_atom": 14, "magnetic_order": "none"}, "notes_on_the_results": {"notes": ["The free electrons' plasma energy is 5.40 eV (5.5 along a, 5.3 along b and 5.4 along c). With the transitions between bands, the lowest plasmon lies at 7.72 eV, where the mean ε₁ rises through zero and ε₂, with the free electrons' part, is 1.5. By axis, the lowest plasmons are: 7.26 eV along a, 7.75 eV along b and 7.52 eV along c.", "The mean ε₂ of the transitions between bands is already over 1 at 0.3 eV, the lowest energy that is looked at, so no onset is given. A clear window, in which it stays under 1 just above the plasmon, is looked for only where the plasmon lies under 5 eV.", "At 633 nm, depending on the polarisation, it reflects 57% along a, 60% along b and 60% along c, a contrast of 4 points by the unrounded values.", "The absorption of a small sphere of it in water has no strong, clear peak between 0.5 and 5 eV, but rises to 255 μm² per μm³ by 5 eV. The sphere's plasmon needs ε₁ near −3.5 and a small ε₂.", "From 7.53 eV to 8 eV, the highest that is looked at, ε₁ is negative for one polarisation and positive for another, and that is the widest of several such stretches. But to count as hyperbolic it has to be larger in size than ε₂ in both, and no such range is 0.05 eV wide. Within that stretch it comes nearest at 7.68 eV, where ε is −0.03 + 1.5i along a, −0.04 + 1.5i along b and 0.04 + 1.5i along c."]}, "run_times": {"this_property": ["r²SCAN single point with independent-particle optics (8 atoms, 300 k-points, 150-point k-mesh for the optics, 131 bands, k·p interpolation between the k-points): 40 s on 4 vCPUs (AMD EPYC)."]}}